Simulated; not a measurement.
{"film": "amorphous In–Ga–Zn oxide (In:Ga:Zn = 1:1:2)", "defect": "none", "method": "Plane-wave PAW DFT in VASP 6.6.1, with the potentials In_d, Ga_d_GW, Zn, O and H, at 450 eV, in a periodic amorphous cell of about 72 metal atoms, made self-consistent at the one k-point (¼, ¼, ¼). Each run begins with a rough one in PBEsol, which in a charged cell gives a BRMIX warning, as it starts from neutral atoms. Every run is a single point at a structure that r²SCAN relaxed in our DFT code, in a cell that a learned potential had quenched. r²SCAN and LAK are meta-GGAs, and HSE06 is a screened hybrid. A shift is a core electron's binding energy, as XPS sees it, less its element's mean in the perfect cell. An initial-state shift has no hole, and is that of the depth of r²SCAN's 1s level, for the metals too. A shift with the hole comes from the cost in total energy of taking an electron from one atom's O 1s, In 3d, Ga 2p or Zn 2p shell and out of the cell, while the valence electrons relax, without spin, and the atoms and the other core electrons are held. That cost less the 1s level's depth is set against its mean over eight O, or two atoms of that metal, drawn at random from the perfect cell, and the difference is added to the initial-state shift. So a cell's drawn atoms of one element have the same mean shift in every method, and the methods' agreement on the metals is partly by construction. The crystals were relaxed in r²SCAN in VASP, and then run likewise. In, Ga and Zn count as bonded to O within 2.65, 2.35 and 2.5 Å, and to H within 2.45, 2.2 and 2.25, and H to O within 1.3.", "film's_making": "The film is modelled by 8 cubic, periodic and stoichiometric cells of 162 atoms, with no surface and no hydrogen of their own. A learned potential cooled each from a melt, at 30 K/ps from 1,900 to 700 K, at no pressure. Most compositions were cooled more slowly, but those like this one then tend to crystallise. r²SCAN relaxed the cells to zero pressure, though a cube keeps a shear stress of about 1 GPa, and aged them: it put a vacancy (neutral, and +2) or a proton at each O, or a hydride beside each metal atom, relaxed, undid that and relaxed again, and kept any form that was over 0.04 eV lower with no O–O or metal–metal bond. A wider search can still find lower ones. A sputtered or ALD film isn't made so, and its structure may differ.", "known_errors": "An initial-state shift can have the wrong sign beside a defect: in our first 450 or so defects, r²SCAN's hole added 0.4 to 1.0 eV at a hydroxyl, and took 0.3 to 1.0 eV from a metal with trapped electrons, 0.2 ± 0.1 from a hydride's metal and 0.1 ± 0.2 from an O beside a vacancy. Beside a charged defect that was alone, with no free carriers, the shifts would be roughly 0.2 eV higher for each positive charge and lower for each negative one, which can be 100% of them, and that isn't added. The few drawn atoms leave the zero of the shifts with a hole unsure by about 0.04 eV, or 8% of a shift of 0.5 eV. In five defects' cells, a cutoff of 600 eV or four k-points moved r²SCAN's shifts by at most 0.01 eV, or 2% of their mean size. Between gases, such shifts were within about 5% of those of PySCF with all electrons, though each metal had only two or three gases. No larger cell was tried, and no second code has repeated a film.", "lab_check": "Against hydroxyls' measured O 1s shifts in eight crystalline hydroxides and oxyhydroxides, r²SCAN's were 14% (0.16 eV) off on average, mostly too small, which passes our bar of 25%. LAK's and HSE06's were 12% off. In amorphous InGaZnO₄, ZnGa₂O₄ and ZnAl₂O₄, seven separations of O 1s from a metal's line, less the same in that metal's own oxide, were 92% (0.23 eV) off in r²SCAN, which misses that bar, though the sources themselves scatter by 0.1 to 0.3 eV. The shifts of metal–metal bonds in GaSe and InSe had the right sign and were 33% too small, but are too few for a test. No shift at a vacancy or a hydride was checked.", "series": "XPS shifts: perfect cells of amorphous In–Ga–Zn oxide (In:Ga:Zn = 1:1:2)", "cell": {"name": "cell 6", "atoms": "In18 Ga18 Zn36 O90", "side_Å": 12.8, "film's_density_g/cm³": 5.67}, "atoms": [{"line": "In 3d of atom 4", "neighbours": "O at 2.10, 2.17, 2.21, 2.21, 2.25 and 2.28 Å; nearest metal Zn at 3.01 Å", "initial-state_shift_in_r²SCAN_eV": 0.0, "shift_with_the_hole_eV": {"r²SCAN": 0.04, "LAK": 0.03, "HSE06": 0.03}}, {"line": "In 3d of atom 14", "neighbours": "O at 2.15, 2.20, 2.20, 2.21, 2.22 and 2.54 Å; nearest metal Zn at 3.08 Å", "initial-state_shift_in_r²SCAN_eV": 0.2, "shift_with_the_hole_eV": {"r²SCAN": 0.16, "LAK": 0.17, "HSE06": 0.17}}, {"line": "Ga 2p of atom 21", "neighbours": "O at 1.79, 1.84, 1.85 and 1.87 Å; nearest metal Zn at 2.63 Å", "initial-state_shift_in_r²SCAN_eV": -0.49, "shift_with_the_hole_eV": {"r²SCAN": -0.41, "LAK": -0.45, "HSE06": -0.43}}, {"line": "Ga 2p of atom 27", "neighbours": "O at 1.93, 1.95, 1.98, 1.98 and 1.99 Å; nearest metal Zn at 2.81 Å", "initial-state_shift_in_r²SCAN_eV": 0.14, "shift_with_the_hole_eV": {"r²SCAN": 0.07, "LAK": 0.1, "HSE06": 0.09}}, {"line": "Zn 2p of atom 48", "neighbours": "O at 1.95, 1.97, 1.98 and 2.00 Å; nearest metal Zn at 2.64 Å", "initial-state_shift_in_r²SCAN_eV": -0.32, "shift_with_the_hole_eV": {"r²SCAN": -0.29, "LAK": -0.29, "HSE06": -0.31}}, {"line": "Zn 2p of atom 58", "neighbours": "O at 1.92, 1.94, 2.00 and 2.05 Å; nearest metal Zn at 2.90 Å", "initial-state_shift_in_r²SCAN_eV": 0.12, "shift_with_the_hole_eV": {"r²SCAN": 0.09, "LAK": 0.09, "HSE06": 0.11}}, {"line": "O 1s of atom 76", "neighbours_(and_how_many_O_each_metal_has)": "Zn at 1.95 Å (4 O), Zn at 1.99 Å (5 O), Zn at 2.06 Å (5 O), In at 2.16 Å (6 O)", "initial-state_shift_in_r²SCAN_eV": -0.37, "shift_with_the_hole_eV": {"r²SCAN": -0.42, "LAK": -0.44, "HSE06": -0.46}}, {"line": "O 1s of atom 84", "neighbours_(and_how_many_O_each_metal_has)": "Zn at 1.95 Å (4 O), Zn at 2.00 Å (4 O), Zn at 2.04 Å (4 O), Zn at 2.07 Å (4 O)", "initial-state_shift_in_r²SCAN_eV": 0.25, "shift_with_the_hole_eV": {"r²SCAN": 0.2, "LAK": 0.21, "HSE06": 0.21}}, {"line": "O 1s of atom 89", "neighbours_(and_how_many_O_each_metal_has)": "Zn at 1.95 Å (4 O), Ga at 1.98 Å (5 O), Zn at 2.08 Å (4 O), In at 2.48 Å (6 O)", "initial-state_shift_in_r²SCAN_eV": -0.27, "shift_with_the_hole_eV": {"r²SCAN": -0.34, "LAK": -0.34, "HSE06": -0.37}}, {"line": "O 1s of atom 105", "neighbours_(and_how_many_O_each_metal_has)": "Zn at 1.92 Å (4 O), Zn at 1.97 Å (4 O), Zn at 2.01 Å (4 O), In at 2.29 Å (6 O)", "initial-state_shift_in_r²SCAN_eV": -0.08, "shift_with_the_hole_eV": {"r²SCAN": -0.12, "LAK": -0.13, "HSE06": -0.15}}, {"line": "O 1s of atom 107", "neighbours_(and_how_many_O_each_metal_has)": "Ga at 1.88 Å (4 O), Zn at 1.94 Å (4 O), Zn at 2.03 Å (5 O), In at 2.26 Å (5 O)", "initial-state_shift_in_r²SCAN_eV": 0.09, "shift_with_the_hole_eV": {"r²SCAN": 0.2, "LAK": 0.2, "HSE06": 0.2}}, {"line": "O 1s of atom 110", "neighbours_(and_how_many_O_each_metal_has)": "Zn at 1.89 Å (4 O), Ga at 1.92 Å (4 O), Ga at 1.95 Å (4 O), Zn at 2.09 Å (4 O)", "initial-state_shift_in_r²SCAN_eV": 1.24, "shift_with_the_hole_eV": {"r²SCAN": 1.47, "LAK": 1.5, "HSE06": 1.54}}, {"line": "O 1s of atom 122", "neighbours_(and_how_many_O_each_metal_has)": "Zn at 1.96 Å (4 O), Zn at 2.04 Å (4 O), In at 2.15 Å (6 O), In at 2.15 Å (5 O)", "initial-state_shift_in_r²SCAN_eV": 0.11, "shift_with_the_hole_eV": {"r²SCAN": 0.03, "LAK": 0.02, "HSE06": 0.05}}, {"line": "O 1s of atom 128", "neighbours_(and_how_many_O_each_metal_has)": "Zn at 1.88 Å (4 O), Zn at 2.04 Å (4 O), In at 2.12 Å (6 O), Zn at 2.14 Å (5 O)", "initial-state_shift_in_r²SCAN_eV": 0.06, "shift_with_the_hole_eV": {"r²SCAN": 0.03, "LAK": 0.01, "HSE06": 0.02}}], "initial-state_shifts_of_all_its_atoms_in_r²SCAN_eV": {"In": {"atoms": 18, "standard_deviation": 0.3, "least": -0.52, "most": 0.56, "mean_by_neighbours,_where_three_or_more_have_them": {"the 8 with 5 O": 0.08, "the 10 with 6 O": -0.07}}, "Ga": {"atoms": 18, "standard_deviation": 0.32, "least": -0.49, "most": 0.8, "mean_by_neighbours,_where_three_or_more_have_them": {"the 16 with 4 O": 0.01}}, "Zn": {"atoms": 36, "standard_deviation": 0.34, "least": -0.73, "most": 0.87, "mean_by_neighbours,_where_three_or_more_have_them": {"the 29 with 4 O": 0.04, "the 7 with 5 O": -0.16}}, "O": {"atoms": 90, "standard_deviation": 0.37, "least": -0.72, "most": 1.36, "mean_by_neighbours,_where_three_or_more_have_them": {"the 10 with Ga2Zn": -0.01, "the 3 with Ga2Zn2": 0.83, "the 6 with GaZn2": -0.26, "the 5 with In2Ga": -0.12, "the 6 with In2GaZn": 0.13, "the 15 with In2Zn2": -0.03, "the 3 with InGa2": 0.0, "the 8 with InGaZn": -0.18, "the 13 with InGaZn2": 0.14, "the 9 with InZn3": -0.04, "the 3 with Zn4": 0.08}}}, "mean_binding_energy_of_O_1s_less_a_metal_line's,_less_the_same_in_its_crystalline_oxide_eV": {"In 3d, against In₂O₃": {"r²SCAN": 0.1, "LAK": 0.06, "HSE06": 0.06}, "Ga 2p, against β-Ga₂O₃": {"r²SCAN": -0.34, "LAK": -0.34, "HSE06": -0.34}, "Zn 2p, against ZnO": {"r²SCAN": -0.39, "LAK": -0.37, "HSE06": -0.36}}, "mean_seconds_for_one_hole_on_16_vCPUs,_with_the_last_two_starting_from_r²SCAN's_orbitals": {"the start in PBEsol": 250, "r²SCAN": 410, "LAK": 432, "HSE06": 2514}, "run_times": ["r²SCAN ground state, with core levels and field gradients, in VASP (162 atoms): 575 s on 16 vCPUs (AMD EPYC).", "single points with a core hole in r²SCAN, then LAK, then HSE06, in VASP, 14 runs (162 atoms): 2,654 to 4,449 s each on 16 vCPUs (AMD EPYC, Intel Xeon).", "LAK ground state, with core levels and field gradients, in VASP (162 atoms): 690 s on 16 vCPUs (Intel Xeon).", "HSE06 ground state, with core levels and field gradients, in VASP (162 atoms): 3,452 s on 16 vCPUs (AMD EPYC)."]}